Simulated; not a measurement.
{"formula": "Ca12Zn6Sn", "space_group": "Im-3", "property": "relaxed structure and formation energy", "method": {"name": "r²SCAN", "program": "dft", "known_error": "On alloys and other crystals with few anions or none in our tests, it missed measured formation enthalpies by 0.05 eV per atom and volumes by 1.5% on average. Its competing phases and elements may have used any of our builds. Put on one zero, their energies agreed within 0.13 meV per atom in nine of ten, but about one magnetic run in fifty ended in another state."}, "notes": ["A learned potential took the relaxation's first steps, and DFT finished it. No distortion of lower symmetry was looked for, except any that an order of spins or orbitals brings, so the crystal may be unstable against one.", "The values with spin–orbit coupling rest on a further run, with no atom moved. All the others leave it out.", "The hull is built from a list of measured and predicted phases of these elements, in the same method. Most of those were relaxed by a learned potential and then loosely by DFT, which in a few left the potential's cell as it was.", "The states at the Fermi level are averaged over about 0.1 eV.", "The formation energy is relative to fcc Ca, hcp Zn and grey Sn.", "Our list of phases has no other structure of this formula, so none was compared.", "r²SCAN puts grey tin, the reference for Sn, about 0.1 eV per atom too far below white tin, the metal (against the real difference in Mehl et al., arXiv:2010.07168). So a metal's formation energy can be about 0.1 eV too high for each Sn atom, as our fit to measured intermetallics also finds, with a wide scatter. That changes its energy above the hull only where elemental Sn is a competing phase."], "values": {"formation_energy_eV_per_atom": -0.26, "energy_above_hull_meV_per_atom": 22, "cohesive_energy_eV_per_atom": 2.21, "band_gap_eV": 0.0, "states_at_fermi_level_per_eV_per_atom": 0.51, "unenhanced_sommerfeld_coefficient_mJ_per_K2_per_mol_of_atoms": 1.2, "density_g_per_cm3": 2.9, "volume_Å3_per_atom": 29.87, "magnetic_order": "none", "formation_energy_with_spin_orbit_eV_per_atom": -0.26, "band_gap_with_spin_orbit_eV": 0.0, "states_at_fermi_level_with_spin_orbit_per_eV_per_atom": 0.51, "dimensions_of_bonding": 3, "is_polar": false, "nearest_neighbours_Å": {"Zn–Zn": 2.5, "Ca–Zn": 2.97, "Ca–Sn": 3.61}, "neighbours": {"Ca": "4 Zn (1 at 2.97, 2 at 3.17 and 1 at 3.73 Å), 1 Sn at 3.61 Å and 9 Ca (4 at 3.77, 1 at 3.88 and 4 at 3.94 Å)", "Zn": "1 Zn at 2.50 Å and 8 Ca (2 at 2.97, 4 at 3.17 and 2 at 3.73 Å)", "Sn": "12 Ca at 3.61 Å [icosahedron]"}, "lowest_mixture_of_other_formulas": [{"formula": "Ca5Zn3", "space_group": "I4/mcm", "share_of_atoms": 0.842, "formation_energy_eV_per_atom": -0.191, "structure_is_from": "the Materials Project"}, {"formula": "Ca2Sn", "space_group": "Pnma", "share_of_atoms": 0.158, "formation_energy_eV_per_atom": -0.766, "structure_is_from": "the Materials Project"}], "energy_above_that_mixture_meV_per_atom": 22}, "structure": {"cell": {"a": 10.432}, "sites": [["Ca", "24g", 0, 0.1859, 0.2913], ["Zn", "12e", 0.1197, 0, 0.5], ["Sn", "2a", 0, 0, 0]], "relaxed_in": "r²SCAN", "before_relaxation": {"source": "a calculated one from the Alexandria database", "space_group": "Im-3", "cell": {"a": 10.457}, "sites": [["Ca", "24g", 0, 0.1862, 0.2896], ["Zn", "12e", 0.122, 0, 0.5], ["Sn", "2a", 0, 0, 0]]}}, "notes_on_the_results": {"notes": ["The relaxed crystal is itself among the listed phases, one from Alexandria.", "No lower state came from starting with parallel spins."]}, "run_times": {"relaxation_and_ground_state": ["The learned potential PET-MAD, first guess at the structure, which DFT may not use (19 atoms): 14 s on 4 vCPUs (AMD EPYC).", "r²SCAN single point, 4 runs (19 atoms): from 14 s (4×4×4 k-mesh, light settings) to 67 s (4×4×4 k-mesh, spin-polarised, light settings) on 4 vCPUs (AMD EPYC), summing to 2.7 min.", "r²SCAN relaxation, 3 runs (19 atoms): from 10 s (4×4×4 k-mesh, 3 steps) to 13 s (6×6×6 k-mesh, 3 steps) on 16 vCPUs (AMD EPYC), summing to 35 s.", "r²SCAN single point with band energies (19 atoms, 5×5×5 k-mesh, bands at 35 k-points): 14 s on 16 vCPUs (AMD EPYC).", "r²SCAN single point with density of states (19 atoms, 32 k-points, 256-point k-mesh for the density of states): 11 s on 16 vCPUs (AMD EPYC).", "r²SCAN+SOC single point with density of states (19 atoms, 32 k-points, 256-point k-mesh for the density of states): 26 s on 16 vCPUs (AMD EPYC).", "Together these used 35 vCPU-minutes."]}}